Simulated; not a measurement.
{"formula": "RbSc(SO4)2", "space_group": "P-3m1", "property": "band gap", "method": {"name": "HSE06, without phonons or spin–orbit coupling, but for the values that name the coupling", "program": "dft"}, "structure": {"cell": {"a": 5.261, "c": 7.979}, "sites": [["Rb", "1a", 0, 0, 0], ["Sc", "1b", 0, 0, 0.5], ["S", "2d", "1/3", "2/3", 0.2777], ["O", "2d", "1/3", "2/3", 0.0965], ["O", "6i", 0.1809, 0.8191, 0.343]], "relaxed_in": "r²SCAN", "starting_structure": "a calculated one from the Materials Cloud three-dimensional crystals database, as copied in the data set Massive Atomic Diversity"}, "values": {"band_gap_eV": 6.18, "gap_type": "indirect", "valence_top_at": "A", "conduction_bottom_at": "Γ", "least_direct_gap_eV": 6.22, "least_direct_gap_at": "Γ", "band_gap_with_spin_orbit_eV": 6.17}, "ground_state": {"method": "r²SCAN", "program": "dft", "energy_above_hull_meV_per_atom": 10, "band_gap_eV": 4.75, "magnetic_order": "none"}, "notes_on_the_results": {"notes": ["The gap with spin–orbit coupling is HSE06's, less the 0.01 eV that the coupling takes from the gap in r²SCAN on this structure.", "The remaining notes are on the crystal's structure and ground state.", "The crystal lies 10 meV per atom above another structure of this formula, one from OQMD in space group P-3."], "on_the_method": {"known_error": "In our tests on 19 crystals other than halides to which it gave over 6 eV, HSE06 missed the measured gap, mostly an edge of absorption, by 0.65 eV on average, and was usually too narrow."}}, "run_times": {"this_property": ["HSE06 single point with band energies (12 atoms, 36 k-points, bands at 3 k-points): 11 s on 16 vCPUs (AMD EPYC).", "r²SCAN+SOC single point with band energies (12 atoms, 75 k-points, with a search for the band edges over many further k-points): 7 s on 16 vCPUs (AMD EPYC).", "Together these used 4.8 vCPU-minutes.", "Of these, the runs added for a study of the band edges with spin–orbit coupling (methods run: r²SCAN+SOC) used 1.9 vCPU-minutes.", "A calculation may also rest on runs that weren't added for it."]}}